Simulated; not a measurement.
{"formula": "MgCd3O4", "space_group": "Pmmm", "property": "effective masses", "method": {"name": "r²SCAN without spin–orbit coupling or phonons, as the bare bands' conductivity masses, averaged over each edge's carriers at 300 K", "program": "The DFT code and BoltzTraP2 26.3.1"}, "notes": ["A carrier's mass is the harmonic mean over directions.", "The distance to the next band is the least at one k-point, among the states within 0.1 eV of the edge.", "Coordinates of k are in the reciprocal axes of the conventional cell.", "The remaining notes are on the crystal's structure and ground state.", "The gap of an oxide of Zn, Cd, In or tetravalent Sn in r²SCAN is often half the real one."], "caution": "Some of these results are doubtful; see the notes after them.", "structure": {"cell": {"a": 3.233, "b": 4.614, "c": 6.56}, "sites": [["Mg", "1a", 0, 0, 0], ["Cd", "1c", 0, 0, 0.5], ["Cd", "2t", 0.5, 0.5, 0.2448], ["O", "1e", 0, 0.5, 0], ["O", "1g", 0, 0.5, 0.5], ["O", "2s", 0.5, 0, 0.2247]], "relaxed_in": "r²SCAN", "starting_structure": "a calculated one from the Open Quantum Materials Database"}, "values": {"electron_mass_mₑ": 0.2, "electron_masses_by_direction_mₑ": {"along c": 0.19, "along b": 0.2, "along a": 0.21}, "electron_density_of_states_mass_mₑ": 0.19, "effective_density_of_conduction_states_at_300_K_per_cm3": 2.1e+18, "conduction_bottom_at": "Γ", "distance_to_the_next_conduction_band_eV": 3.93, "hole_mass_mₑ": 0.88, "hole_masses_by_direction_mₑ": {"along b": 0.49, "along a": 1.4, "along c": 1.6}, "hole_density_of_states_mass_mₑ": 2.0, "effective_density_of_valence_states_at_300_K_per_cm3": 7.3e+19, "valence_top_at": "zone-boundary point k = (0, 0.5, 0)", "distance_to_the_next_valence_band_eV": 0.02}, "ground_state": {"method": "r²SCAN", "program": "dft", "energy_above_hull_meV_per_atom": 66, "magnetic_order": "none"}, "notes_on_the_results": {"notes": ["The gap of these bands, 0.48 eV, is well under HSE06's with spin–orbit coupling, 1.27, so a light band's mass is probably too light."], "on_the_method": {"known_error": "These bands' gap is far from HSE06's, which our tests don't cover, and a light band's mass can then be off by a factor of two or more."}}, "run_times": {"this_property": ["r²SCAN single point with band energies, 2 runs (8 atoms, 240 k-points): 10 s (bands at 105 k-points) and 13 s (bands at 255 k-points) on 4 vCPUs (AMD EPYC).", "r²SCAN single point with band energies, 3 runs (8 atoms, 240 k-points): from 7 s to 10 s (both of those: bands at 320 k-points) on 16 vCPUs (AMD EPYC), summing to 25 s.", "BoltzTraP2, band interpolation and Boltzmann transport (8 atoms, 3 bands, 609 irreducible k-points): 9 s on 4 vCPUs (Intel Xeon).", "Together these used 8.8 vCPU-minutes."]}}